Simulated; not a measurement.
{"material": "amorphous AlLuO₃ on 4H-SiC", "family": "amorphous insulators on GaN and silicon carbide", "design": {"channel": "4H-SiC", "host": "Lu", "guest": "Al", "share": 0.5, "nitrogen": 0}, "what": "one periodic stack of amorphous AlLuO₃ and 4H-SiC(0001), with two interfaces", "formula": "Al21Lu21C120H24O75Si120", "method": "Quenched from the melt with the learned potential PET-MAD, and partly relaxed in r²SCAN with the channel's inner planes held. The barriers use this stack's line-up, HSE06 edges for the channel, and dielectric-dependent PBE0 edges for the vibrating glass. The channel is two mirrored halves, whose backs are capped with hydrogen and face each other across a gap.", "check_against_measurements": {"summary": "Barriers for holes were compared with 18 photoemission values from three groups, mostly of simple oxides on GaN. A change of insulator within one group's values was 0.63 eV off, against 1.03 eV for predicting no change, but among the metal oxides alone it was hardly better than predicting no change. Barriers for electrons failed the same check (1.6 eV off, no better than no change), and oxynitrides, the interface's own dipole and the other properties are unchecked.", "properties": {"barrier for holes": {"bar": "missed, with an error in a change of 0.63 eV, where 0.5 was allowed and predicting no change gives 1.03", "least_change_taken_as_resolved": "0.65 eV"}}, "failed": {"barrier for electrons": "an error in a change of 1.63 eV, against a bar of 0.50 and 1.60 for predicting no change"}}, "known_limit": "Against 12 measured cases on GaN and SiC, ten of this method's conduction edges were within about 0.8 eV, as often high as low. MgO's was about 3 eV too low, and that of an oxide of Al and Ti 1.5 eV too high. So a change in the barrier for electrons between insulators was no better than predicting none.", "caveats": ["By our own rule, a cell is partly crystallised if its cations' strongest Bragg peak is over half a perfect crystal's. Glassy ones have 0.15 to 0.4 of it, and some lie between.", "The hybrid's gaps of these glasses can miss those of real films by about 2 eV either way. Silica's is 9.9 eV against a measured 8.9 (Afanas'ev and Stesmans, 2000), and MgO's barriers on GaN are 2.3 eV for holes and 0.1 for electrons, against a measured 1.2 and 2.8 (Supardan and colleagues, 2019)."], "against_photoemission": "This very pair wasn't compared. In the check's Al₂O₃ on 4H-SiC, the insulator's conduction edge over the channel's valence edge is 0.82 eV below one group's measured value, and the barrier for holes is 0.71 eV above one group's measured value. In the check's Al₂Hf₂O₇ on 4H-SiC, the insulator's conduction edge over the channel's valence edge is 0.24 eV below one group's measured value, and the barrier for holes is 1.01 eV above one group's measured value. This design may miss by another amount.", "quench_ps": 13.8, "partly_crystallised": false, "strongest_bragg_peak_of_the_cations": 0.181, "barriers_ev": {"electrons": 1.072, "holes": 2.188}, "r2scan_gap_at_one_k_point_ev": 1.782, "largest_force_left_ev_angstrom": 0.26, "structure_from_learned_potential": {"lattice_angstrom": [[9.228, 5.328, 0.0], [-9.228, 5.328, 0.0], [0.0, 0.0, 45.073]], "sites_fractional": [["Si", 0.9965, 0.4999, 0.6114], ["Si", 0.1637, 0.8419, 0.6115], ["Si", 0.001, 0.0105, 0.6076], ["Si", 0.1708, 0.343, 0.608], ["Si", 0.3315, 0.6689, 0.6087], ["Si", 0.3333, 0.1736, 0.6075], ["Si", 0.4975, 0.505, 0.6073], ["Si", 0.6718, 0.8414, 0.6085], ["Si", 0.4983, 0.0061, 0.6071], ["Si", 0.6654, 0.3397, 0.6096], ["Si", 0.8409, 0.6751, 0.6091], ["Si", 0.8332, 0.1681, 0.6085], ["C", 0.1642, 0.6714, 0.597], ["C", 0.3303, 0.0036, 0.5945], ["C", 0.168, 0.1741, 0.5937], ["C", 0.3347, 0.5071, 0.5931], ["C", 0.5004, 0.8371, 0.5951], ["C", 0.501, 0.3394, 0.5941], ["C", 0.6697, 0.6713, 0.5956], ["C", 0.8337, 0.0045, 0.5931], ["C", 0.6676, 0.1734, 0.595], ["C", 0.8333, 0.5045, 0.5954], ["C", 0.0011, 0.8412, 0.5948], ["C", 0.0001, 0.3366, 0.595], ["Si", 0.1658, 0.6676, 0.5535], ["Si", 0.3319, 0.9999, 0.5524], ["Si", 0.1667, 0.1679, 0.552], ["Si", 0.3334, 0.5011, 0.5517], ["Si", 0.4999, 0.8337, 0.5525], ["Si", 0.5005, 0.3344, 0.5521], ["Si", 0.6675, 0.6674, 0.5526], ["Si", 0.8334, 0.0008, 0.5518], ["Si", 0.6671, 0.1684, 0.5525], ["Si", 0.8333, 0.5006, 0.5529], ["Si", 0.0003, 0.8344, 0.5525], ["Si", 0.9999, 0.334, 0.5527], ["C", 0.1667, 0.5, 0.5383], ["C", 0.3333, 0.8333, 0.5383], ["C", 0.1667, 1.0, 0.5383], ["C", 0.3333, 0.3333, 0.5383], ["C", 0.5, 0.6667, 0.5383], ["C", 0.5, 0.1667, 0.5383], ["C", 0.6667, 0.5, 0.5383], ["C", 0.8333, 0.8333, 0.5383], ["C", 0.6667, 1.0, 0.5383], ["C", 0.8333, 0.3333, 0.5383], ["C", 0.0, 0.6667, 0.5383], ["C", 0.0, 0.1667, 0.5383], ["Si", 0.1667, 0.5, 0.4963], ["Si", 0.3333, 0.8333, 0.4963], ["Si", 0.1667, 1.0, 0.4963], ["Si", 0.3333, 0.3333, 0.4963], ["Si", 0.5, 0.6667, 0.4963], ["Si", 0.5, 0.1667, 0.4963], ["Si", 0.6667, 0.5, 0.4963], ["Si", 0.8333, 0.8333, 0.4963], ["Si", 0.6667, 1.0, 0.4963], ["Si", 0.8333, 0.3333, 0.4963], ["Si", 0.0, 0.6667, 0.4963], ["Si", 0.0, 0.1667, 0.4963], ["C", 0.1667, 0.6667, 0.4823], ["C", 0.3333, 0.0, 0.4823], ["C", 0.1667, 0.1667, 0.4823], ["C", 0.3333, 0.5, 0.4823], ["C", 0.5, 0.8333, 0.4823], ["C", 0.5, 0.3333, 0.4823], ["C", 0.6667, 0.6667, 0.4823], ["C", 0.8333, 0.0, 0.4823], ["C", 0.6667, 0.1667, 0.4823], ["C", 0.8333, 0.5, 0.4823], ["C", 0.0, 0.8333, 0.4823], ["C", 0.0, 0.3333, 0.4823], ["Si", 0.1667, 0.6667, 0.4404], ["Si", 0.3333, 0.0, 0.4404], ["Si", 0.1667, 0.1667, 0.4404], ["Si", 0.3333, 0.5, 0.4404], ["Si", 0.5, 0.8333, 0.4404], ["Si", 0.5, 0.3333, 0.4404], ["Si", 0.6667, 0.6667, 0.4404], ["Si", 0.8333, 0.0, 0.4404], ["Si", 0.6667, 0.1667, 0.4404], ["Si", 0.8333, 0.5, 0.4404], ["Si", 0.0, 0.8333, 0.4404], ["Si", 0.0, 0.3333, 0.4404], ["C", 1.0, 0.5, 0.4266], ["C", 0.1667, 0.8333, 0.4266], ["C", 0.0, 0.0, 0.4266], ["C", 0.1667, 0.3333, 0.4266], ["C", 0.3333, 0.6667, 0.4266], ["C", 0.3333, 0.1667, 0.4266], ["C", 0.5, 0.5, 0.4266], ["C", 0.6667, 0.8333, 0.4266], ["C", 0.5, 1.0, 0.4266], ["C", 0.6667, 0.3333, 0.4266], ["C", 0.8333, 0.6667, 0.4266], ["C", 0.8333, 0.1667, 0.4266], ["Si", 1.0, 0.5, 0.3845], ["Si", 0.1667, 0.8333, 0.3845], ["Si", 0.0, 0.0, 0.3845], ["Si", 0.1667, 0.3333, 0.3845], ["Si", 0.3333, 0.6667, 0.3845], ["Si", 0.3333, 0.1667, 0.3845], ["Si", 0.5, 0.5, 0.3845], ["Si", 0.6667, 0.8333, 0.3845], ["Si", 0.5, 1.0, 0.3845], ["Si", 0.6667, 0.3333, 0.3845], ["Si", 0.8333, 0.6667, 0.3845], ["Si", 0.8333, 0.1667, 0.3845], ["C", 0.1667, 0.6667, 0.3706], ["C", 0.3333, 0.0, 0.3706], ["C", 0.1667, 0.1667, 0.3706], ["C", 0.3333, 0.5, 0.3706], ["C", 0.5, 0.8333, 0.3706], ["C", 0.5, 0.3333, 0.3706], ["C", 0.6667, 0.6667, 0.3706], ["C", 0.8333, 0.0, 0.3706], ["C", 0.6667, 0.1667, 0.3706], ["C", 0.8333, 0.5, 0.3706], ["C", 0.0, 0.8333, 0.3706], ["C", 0.0, 0.3333, 0.3706], ["H", 0.1667, 0.6667, 0.3468], ["H", 0.3333, 0.0, 0.3468], ["H", 0.1667, 0.1667, 0.3468], ["H", 0.3333, 0.5, 0.3468], ["H", 0.5, 0.8333, 0.3468], ["H", 0.5, 0.3333, 0.3468], ["H", 0.6667, 0.6667, 0.3468], ["H", 0.8333, 0.0, 0.3468], ["H", 0.6667, 0.1667, 0.3468], ["H", 0.8333, 0.5, 0.3468], ["H", 0.0, 0.8333, 0.3468], ["H", 0.0, 0.3333, 0.3468], ["Si", 0.0008, 0.5012, 0.9992], ["Si", 0.1615, 0.8292, 0.0009], ["Si", 0.9978, 0.0027, 0.0008], ["Si", 0.1721, 0.3348, 0.9985], ["Si", 0.3399, 0.6682, 0.9976], ["Si", 0.3274, 0.1651, 0.0011], ["Si", 0.5044, 0.501, 0.0013], ["Si", 0.6672, 0.8384, 0.0016], ["Si", 0.4947, 0.9974, 0.0002], ["Si", 0.6641, 0.3322, 0.0001], ["Si", 0.8328, 0.6667, 0.0001], ["Si", 0.8279, 0.165, 0.0026], ["C", 0.1693, 0.6658, 0.0126], ["C", 0.3289, 0.9977, 0.0141], ["C", 0.1644, 0.1678, 0.0144], ["C", 0.3359, 0.502, 0.0133], ["C", 0.4983, 0.834, 0.014], ["C", 0.4976, 0.331, 0.0142], ["C", 0.6688, 0.6699, 0.014], ["C", 0.8334, 0.0017, 0.0157], ["C", 0.6608, 0.1653, 0.0143], ["C", 0.8333, 0.4998, 0.0138], ["C", 0.998, 0.8338, 0.0136], ["C", 0.0015, 0.3343, 0.0124], ["Si", 0.1676, 0.6664, 0.0554], ["Si", 0.3326, 0.9995, 0.0561], ["Si", 0.1662, 0.1673, 0.0561], ["Si", 0.3336, 0.5006, 0.0555], ["Si", 0.4991, 0.8331, 0.0559], ["Si", 0.4995, 0.3327, 0.0561], ["Si", 0.6673, 0.6673, 0.0561], ["Si", 0.8335, 0.0002, 0.0568], ["Si", 0.6651, 0.1663, 0.0562], ["Si", 0.8334, 0.4999, 0.0558], ["Si", 0.9995, 0.8333, 0.056], ["Si", 0.0009, 0.334, 0.0554], ["C", 0.1667, 0.5, 0.0697], ["C", 0.3333, 0.8333, 0.0697], ["C", 0.1667, 1.0, 0.0697], ["C", 0.3333, 0.3333, 0.0697], ["C", 0.5, 0.6667, 0.0697], ["C", 0.5, 0.1667, 0.0697], ["C", 0.6667, 0.5, 0.0697], ["C", 0.8333, 0.8333, 0.0697], ["C", 0.6667, 1.0, 0.0697], ["C", 0.8333, 0.3333, 0.0697], ["C", 0.0, 0.6667, 0.0697], ["C", 0.0, 0.1667, 0.0697], ["Si", 0.1667, 0.5, 0.1117], ["Si", 0.3333, 0.8333, 0.1117], ["Si", 0.1667, 1.0, 0.1117], ["Si", 0.3333, 0.3333, 0.1117], ["Si", 0.5, 0.6667, 0.1117], ["Si", 0.5, 0.1667, 0.1117], ["Si", 0.6667, 0.5, 0.1117], ["Si", 0.8333, 0.8333, 0.1117], ["Si", 0.6667, 1.0, 0.1117], ["Si", 0.8333, 0.3333, 0.1117], ["Si", 0.0, 0.6667, 0.1117], ["Si", 0.0, 0.1667, 0.1117], ["C", 0.1667, 0.6667, 0.1257], ["C", 0.3333, 0.0, 0.1257], ["C", 0.1667, 0.1667, 0.1257], ["C", 0.3333, 0.5, 0.1257], ["C", 0.5, 0.8333, 0.1257], ["C", 0.5, 0.3333, 0.1257], ["C", 0.6667, 0.6667, 0.1257], ["C", 0.8333, 0.0, 0.1257], ["C", 0.6667, 0.1667, 0.1257], ["C", 0.8333, 0.5, 0.1257], ["C", 0.0, 0.8333, 0.1257], ["C", 0.0, 0.3333, 0.1257], ["Si", 0.1667, 0.6667, 0.1676], ["Si", 0.3333, 0.0, 0.1676], ["Si", 0.1667, 0.1667, 0.1676], ["Si", 0.3333, 0.5, 0.1676], ["Si", 0.5, 0.8333, 0.1676], ["Si", 0.5, 0.3333, 0.1676], ["Si", 0.6667, 0.6667, 0.1676], ["Si", 0.8333, 0.0, 0.1676], ["Si", 0.6667, 0.1667, 0.1676], ["Si", 0.8333, 0.5, 0.1676], ["Si", 0.0, 0.8333, 0.1676], ["Si", 0.0, 0.3333, 0.1676], ["C", 1.0, 0.5, 0.1814], ["C", 0.1667, 0.8333, 0.1814], ["C", 0.0, 0.0, 0.1814], ["C", 0.1667, 0.3333, 0.1814], ["C", 0.3333, 0.6667, 0.1814], ["C", 0.3333, 0.1667, 0.1814], ["C", 0.5, 0.5, 0.1814], ["C", 0.6667, 0.8333, 0.1814], ["C", 0.5, 1.0, 0.1814], ["C", 0.6667, 0.3333, 0.1814], ["C", 0.8333, 0.6667, 0.1814], ["C", 0.8333, 0.1667, 0.1814], ["Si", 1.0, 0.5, 0.2234], ["Si", 0.1667, 0.8333, 0.2234], ["Si", 0.0, 0.0, 0.2234], ["Si", 0.1667, 0.3333, 0.2234], ["Si", 0.3333, 0.6667, 0.2234], ["Si", 0.3333, 0.1667, 0.2234], ["Si", 0.5, 0.5, 0.2234], ["Si", 0.6667, 0.8333, 0.2234], ["Si", 0.5, 1.0, 0.2234], ["Si", 0.6667, 0.3333, 0.2234], ["Si", 0.8333, 0.6667, 0.2234], ["Si", 0.8333, 0.1667, 0.2234], ["C", 0.1667, 0.6667, 0.2374], ["C", 0.3333, 0.0, 0.2374], ["C", 0.1667, 0.1667, 0.2374], ["C", 0.3333, 0.5, 0.2374], ["C", 0.5, 0.8333, 0.2374], ["C", 0.5, 0.3333, 0.2374], ["C", 0.6667, 0.6667, 0.2374], ["C", 0.8333, 0.0, 0.2374], ["C", 0.6667, 0.1667, 0.2374], ["C", 0.8333, 0.5, 0.2374], ["C", 0.0, 0.8333, 0.2374], ["C", 0.0, 0.3333, 0.2374], ["H", 0.1667, 0.6667, 0.2612], ["H", 0.3333, 0.0, 0.2612], ["H", 0.1667, 0.1667, 0.2612], ["H", 0.3333, 0.5, 0.2612], ["H", 0.5, 0.8333, 0.2612], ["H", 0.5, 0.3333, 0.2612], ["H", 0.6667, 0.6667, 0.2612], ["H", 0.8333, 0.0, 0.2612], ["H", 0.6667, 0.1667, 0.2612], ["H", 0.8333, 0.5, 0.2612], ["H", 0.0, 0.8333, 0.2612], ["H", 0.0, 0.3333, 0.2612], ["O", 0.8955, 0.9862, 0.8084], ["Lu", 0.8734, 0.3136, 0.6789], ["Lu", 0.3526, 0.3194, 0.8432], ["Lu", 0.8322, 0.0645, 0.7726], ["Lu", 0.0423, 0.6297, 0.7424], ["O", 0.4911, 0.0091, 0.6432], ["O", 0.6661, 0.1339, 0.9058], ["O", 0.8219, 0.4972, 0.9215], ["O", 0.4553, 0.7236, 0.808], ["O", 0.4538, 0.2023, 0.8144], ["O", 0.367, 0.4316, 0.8041], ["Al", 0.5959, 0.0587, 0.7234], ["O", 0.0782, 0.7871, 0.7092], ["O", 0.1061, 0.2876, 0.8394], ["Lu", 0.7037, 0.8018, 0.7189], ["Al", 0.7896, 0.1552, 0.8734], ["Al", 0.5903, 0.2355, 0.8407], ["O", 0.6992, 0.9808, 0.6959], ["O", 0.8044, 0.149, 0.9668], ["Lu", 0.5295, 0.8589, 0.9277], ["O", 0.625, 0.9464, 0.7503], ["O", 0.6766, 0.8649, 0.966], ["O", 0.4904, 0.5087, 0.6446], ["O", 0.3052, 0.1411, 0.9649], ["O", 0.5697, 0.6419, 0.7624], ["Al", 0.8471, 0.0109, 0.6688], ["O", 0.0215, 0.2655, 0.7721], ["O", 0.3653, 0.6721, 0.9609], ["O", 0.6717, 0.1313, 0.8448], ["O", 0.0139, 0.7029, 0.8426], ["O", 0.3383, 0.6591, 0.6455], ["Lu", 0.4186, 0.7515, 0.7624], ["O", 0.9803, 0.1838, 0.6936], ["Al", 0.2392, 0.0258, 0.8073], ["O", 0.5039, 0.5629, 0.8503], ["O", 0.0003, 0.0293, 0.6439], ["O", 0.2325, 0.5454, 0.7558], ["O", 0.8731, 0.048, 0.8647], ["Lu", 0.8507, 0.3084, 0.9318], ["O", 0.4935, 0.6711, 0.6931], ["Al", 0.987, 0.6528, 0.9409], ["O", 0.2039, 0.5615, 0.8555], ["Lu", 0.6679, 0.5333, 0.6692], ["Al", 0.5937, 0.6113, 0.8842], ["Al", 0.5367, 0.6082, 0.804], ["O", 0.2812, 0.3978, 0.6971], ["O", 0.0637, 0.868, 0.7954], ["O", 0.6205, 0.4036, 0.7742], ["Lu", 0.1643, 0.4449, 0.7984], ["O", 0.425, 0.9436, 0.7051], ["O", 0.8359, 0.6558, 0.963], ["Lu", 0.2682, 0.974, 0.7339], ["Lu", 0.3718, 0.5003, 0.9329], ["O", 0.4723, 0.2095, 0.8705], ["O", 0.2806, 0.1155, 0.7724], ["Al", 0.3557, 0.5247, 0.668], ["O", 0.9866, 0.01, 0.9643], ["O", 0.665, 0.2185, 0.7008], ["O", 0.0652, 0.7164, 0.9059], ["O", 0.7254, 0.4181, 0.844], ["Al", 0.1325, 0.7517, 0.807], ["Lu", 0.1161, 0.3561, 0.7281], ["Al", 0.8381, 0.0182, 0.9468], ["Lu", 0.4093, 0.7317, 0.8544], ["O", 0.198, 0.3392, 0.9626], ["O", 0.9315, 0.3417, 0.8826], ["O", 0.6865, 0.573, 0.7135], ["O", 0.0324, 0.5634, 0.7956], ["O", 0.5591, 0.483, 0.9123], ["O", 0.6663, 0.3382, 0.9637], ["Lu", 0.5018, 0.8488, 0.6705], ["Lu", 0.8164, 0.5345, 0.8046], ["O", 0.3224, 0.0366, 0.9133], ["O", 0.8561, 0.6818, 0.6468], ["O", 0.3364, 0.1844, 0.6435], ["O", 0.0443, 0.9752, 0.8965], ["O", 0.1975, 0.3664, 0.6438], ["O", 0.9765, 0.4808, 0.6468], ["Al", 0.4739, 0.2239, 0.7744], ["O", 0.0018, 0.5114, 0.9623], ["O", 0.1718, 0.0831, 0.8387], ["O", 0.5279, 0.5024, 0.9654], ["O", 0.2913, 0.1233, 0.7017], ["Al", 0.8849, 0.8274, 0.7862], ["O", 0.2405, 0.7991, 0.7681], ["Lu", 0.4661, 0.1424, 0.6748], ["O", 0.86, 0.652, 0.7626], ["Al", 0.6709, 0.4885, 0.9427], ["O", 0.8279, 0.1502, 0.6447], ["O", 0.4658, 0.9834, 0.9631], ["O", 0.7343, 0.6829, 0.8088], ["Al", 0.8609, 0.9066, 0.8883], ["O", 0.2778, 0.8966, 0.828], ["Al", 0.3102, 0.9903, 0.9498], ["Lu", 0.8791, 0.5688, 0.8758], ["O", 0.864, 0.9091, 0.7539], ["O", 0.9839, 0.4417, 0.7177], ["O", 0.9549, 0.1736, 0.9241], ["Al", 0.006, 0.8129, 0.6744], ["O", 0.8856, 0.8749, 0.6883], ["O", 0.7825, 0.7183, 0.8812], ["O", 0.6872, 0.8592, 0.6446], ["O", 0.1534, 0.8258, 0.9633], ["Al", 0.114, 0.39, 0.8716], ["Lu", 0.1695, 0.8882, 0.8736], ["Al", 0.485, 0.0828, 0.8925], ["O", 0.2283, 0.3534, 0.8964], ["Al", 0.0092, 0.0951, 0.8361], ["O", 0.5091, 0.1134, 0.752], ["Al", 0.6703, 0.5548, 0.7514], ["Lu", 0.1422, 0.1585, 0.926], ["O", 0.1478, 0.8542, 0.6476], ["Lu", 0.1769, 0.1937, 0.6737], ["O", 0.4229, 0.895, 0.8864], ["O", 0.4794, 0.6769, 0.9001], ["O", 0.7443, 0.9116, 0.915], ["O", 0.6536, 0.3444, 0.647]]}, "structure_after_r2scan": {"lattice_angstrom": [[9.228, 5.328, 0.0], [-9.228, 5.328, 0.0], [0.0, 0.0, 45.073]], "sites_fractional": [["Si", 0.9998, 0.499, 0.6098], ["Si", 0.1664, 0.8382, 0.6096], ["Si", 0.0024, 0.0027, 0.6079], ["Si", 0.1701, 0.3382, 0.6072], ["Si", 0.3315, 0.6651, 0.6077], ["Si", 0.3346, 0.169, 0.6073], ["Si", 0.4956, 0.4973, 0.6068], ["Si", 0.6708, 0.836, 0.6074], ["Si", 0.5008, 0.0047, 0.6066], ["Si", 0.6695, 0.3354, 0.6096], ["Si", 0.8429, 0.67, 0.6074], ["Si", 0.8344, 0.1643, 0.6081], ["C", 0.1666, 0.6691, 0.5956], ["C", 0.3329, 0.0013, 0.5938], ["C", 0.1675, 0.1688, 0.594], ["C", 0.3344, 0.5026, 0.5926], ["C", 0.501, 0.8343, 0.5947], ["C", 0.5025, 0.3348, 0.5941], ["C", 0.6688, 0.6659, 0.5953], ["C", 0.8357, 0.0002, 0.5935], ["C", 0.67, 0.1696, 0.5942], ["C", 0.8349, 0.5007, 0.5945], ["C", 0.0025, 0.8374, 0.5936], ["C", 0.0005, 0.3331, 0.5945], ["Si", 0.1663, 0.6671, 0.553], ["Si", 0.3326, 0.9998, 0.5522], ["Si", 0.1664, 0.1668, 0.5522], ["Si", 0.3332, 0.5003, 0.5516], ["Si", 0.5, 0.8333, 0.5524], ["Si", 0.5009, 0.3335, 0.5523], ["Si", 0.6672, 0.6662, 0.5525], ["Si", 0.8339, 0.0002, 0.552], ["Si", 0.6676, 0.1678, 0.5524], ["Si", 0.8334, 0.4996, 0.5526], ["Si", 0.0006, 0.8341, 0.5521], ["Si", 0.9998, 0.3332, 0.5526], ["C", 0.1667, 0.5, 0.5383], ["C", 0.3333, 0.8333, 0.5383], ["C", 0.1667, 1.0, 0.5383], ["C", 0.3333, 0.3333, 0.5383], ["C", 0.5, 0.6667, 0.5383], ["C", 0.5, 0.1667, 0.5383], ["C", 0.6667, 0.5, 0.5383], ["C", 0.8333, 0.8333, 0.5383], ["C", 0.6667, 1.0, 0.5383], ["C", 0.8333, 0.3333, 0.5383], ["C", 0.0, 0.6667, 0.5383], ["C", 0.0, 0.1667, 0.5383], ["Si", 0.1667, 0.5, 0.4963], ["Si", 0.3333, 0.8333, 0.4963], ["Si", 0.1667, 1.0, 0.4963], ["Si", 0.3333, 0.3333, 0.4963], ["Si", 0.5, 0.6667, 0.4963], ["Si", 0.5, 0.1667, 0.4963], ["Si", 0.6667, 0.5, 0.4963], ["Si", 0.8333, 0.8333, 0.4963], ["Si", 0.6667, 1.0, 0.4963], ["Si", 0.8333, 0.3333, 0.4963], ["Si", 0.0, 0.6667, 0.4963], ["Si", 0.0, 0.1667, 0.4963], ["C", 0.1667, 0.6667, 0.4823], ["C", 0.3333, 0.0, 0.4823], ["C", 0.1667, 0.1667, 0.4823], ["C", 0.3333, 0.5, 0.4823], ["C", 0.5, 0.8333, 0.4823], ["C", 0.5, 0.3333, 0.4823], ["C", 0.6667, 0.6667, 0.4823], ["C", 0.8333, 0.0, 0.4823], ["C", 0.6667, 0.1667, 0.4823], ["C", 0.8333, 0.5, 0.4823], ["C", 0.0, 0.8333, 0.4823], ["C", 0.0, 0.3333, 0.4823], ["Si", 0.1667, 0.6667, 0.4404], ["Si", 0.3333, 0.0, 0.4404], ["Si", 0.1667, 0.1667, 0.4404], ["Si", 0.3333, 0.5, 0.4404], ["Si", 0.5, 0.8333, 0.4404], ["Si", 0.5, 0.3333, 0.4404], ["Si", 0.6667, 0.6667, 0.4404], ["Si", 0.8333, 0.0, 0.4404], ["Si", 0.6667, 0.1667, 0.4404], ["Si", 0.8333, 0.5, 0.4404], ["Si", 0.0, 0.8333, 0.4404], ["Si", 0.0, 0.3333, 0.4404], ["C", 1.0, 0.5, 0.4266], ["C", 0.1667, 0.8333, 0.4266], ["C", 0.0, 0.0, 0.4266], ["C", 0.1667, 0.3333, 0.4266], ["C", 0.3333, 0.6667, 0.4266], ["C", 0.3333, 0.1667, 0.4266], ["C", 0.5, 0.5, 0.4266], ["C", 0.6667, 0.8333, 0.4266], ["C", 0.5, 1.0, 0.4266], ["C", 0.6667, 0.3333, 0.4266], ["C", 0.8333, 0.6667, 0.4266], ["C", 0.8333, 0.1667, 0.4266], ["Si", 1.0, 0.5, 0.3845], ["Si", 0.1667, 0.8333, 0.3845], ["Si", 0.0, 0.0, 0.3845], ["Si", 0.1667, 0.3333, 0.3845], ["Si", 0.3333, 0.6667, 0.3845], ["Si", 0.3333, 0.1667, 0.3845], ["Si", 0.5, 0.5, 0.3845], ["Si", 0.6667, 0.8333, 0.3845], ["Si", 0.5, 1.0, 0.3845], ["Si", 0.6667, 0.3333, 0.3845], ["Si", 0.8333, 0.6667, 0.3845], ["Si", 0.8333, 0.1667, 0.3845], ["C", 0.1667, 0.6667, 0.3706], ["C", 0.3333, 0.0, 0.3706], ["C", 0.1667, 0.1667, 0.3706], ["C", 0.3333, 0.5, 0.3706], ["C", 0.5, 0.8333, 0.3706], ["C", 0.5, 0.3333, 0.3706], ["C", 0.6667, 0.6667, 0.3706], ["C", 0.8333, 0.0, 0.3706], ["C", 0.6667, 0.1667, 0.3706], ["C", 0.8333, 0.5, 0.3706], ["C", 0.0, 0.8333, 0.3706], ["C", 0.0, 0.3333, 0.3706], ["H", 0.1667, 0.6667, 0.3468], ["H", 0.3333, 0.0, 0.3468], ["H", 0.1667, 0.1667, 0.3468], ["H", 0.3333, 0.5, 0.3468], ["H", 0.5, 0.8333, 0.3468], ["H", 0.5, 0.3333, 0.3468], ["H", 0.6667, 0.6667, 0.3468], ["H", 0.8333, 0.0, 0.3468], ["H", 0.6667, 0.1667, 0.3468], ["H", 0.8333, 0.5, 0.3468], ["H", 0.0, 0.8333, 0.3468], ["H", 0.0, 0.3333, 0.3468], ["Si", 0.9986, 0.4967, 0.9995], ["Si", 0.1602, 0.8263, 0.001], ["Si", 0.9958, 0.9983, 0.0007], ["Si", 0.1693, 0.3309, 0.9984], ["Si", 0.338, 0.6647, 0.9973], ["Si", 0.3262, 0.163, 0.0011], ["Si", 0.5025, 0.4973, 0.0012], ["Si", 0.665, 0.8346, 0.0014], ["Si", 0.4947, 0.9943, 0.0], ["Si", 0.6622, 0.3281, 0.0], ["Si", 0.8307, 0.6627, 0.0001], ["Si", 0.8273, 0.1618, 0.0022], ["C", 0.1677, 0.6628, 0.0126], ["C", 0.3287, 0.9955, 0.0139], ["C", 0.1625, 0.1643, 0.0144], ["C", 0.3341, 0.4986, 0.013], ["C", 0.4966, 0.8306, 0.014], ["C", 0.4963, 0.3283, 0.0143], ["C", 0.6671, 0.6668, 0.0139], ["C", 0.8318, 0.9983, 0.0156], ["C", 0.6606, 0.1623, 0.0142], ["C", 0.8315, 0.4964, 0.0139], ["C", 0.9963, 0.8303, 0.0136], ["C", 0.9998, 0.3309, 0.0126], ["Si", 0.1675, 0.6658, 0.0553], ["Si", 0.3326, 0.9991, 0.056], ["Si", 0.1657, 0.1666, 0.056], ["Si", 0.3333, 0.5, 0.0553], ["Si", 0.4988, 0.8325, 0.0558], ["Si", 0.4992, 0.3322, 0.056], ["Si", 0.6671, 0.6669, 0.056], ["Si", 0.8333, 0.9997, 0.0566], ["Si", 0.6649, 0.1657, 0.056], ["Si", 0.833, 0.4993, 0.0557], ["Si", 0.999, 0.8327, 0.0559], ["Si", 0.0005, 0.3332, 0.0554], ["C", 0.1667, 0.5, 0.0697], ["C", 0.3333, 0.8333, 0.0697], ["C", 0.1667, 1.0, 0.0697], ["C", 0.3333, 0.3333, 0.0697], ["C", 0.5, 0.6667, 0.0697], ["C", 0.5, 0.1667, 0.0697], ["C", 0.6667, 0.5, 0.0697], ["C", 0.8333, 0.8333, 0.0697], ["C", 0.6667, 1.0, 0.0697], ["C", 0.8333, 0.3333, 0.0697], ["C", 0.0, 0.6667, 0.0697], ["C", 0.0, 0.1667, 0.0697], ["Si", 0.1667, 0.5, 0.1117], ["Si", 0.3333, 0.8333, 0.1117], ["Si", 0.1667, 1.0, 0.1117], ["Si", 0.3333, 0.3333, 0.1117], ["Si", 0.5, 0.6667, 0.1117], ["Si", 0.5, 0.1667, 0.1117], ["Si", 0.6667, 0.5, 0.1117], ["Si", 0.8333, 0.8333, 0.1117], ["Si", 0.6667, 1.0, 0.1117], ["Si", 0.8333, 0.3333, 0.1117], ["Si", 0.0, 0.6667, 0.1117], ["Si", 0.0, 0.1667, 0.1117], ["C", 0.1667, 0.6667, 0.1257], ["C", 0.3333, 0.0, 0.1257], ["C", 0.1667, 0.1667, 0.1257], ["C", 0.3333, 0.5, 0.1257], ["C", 0.5, 0.8333, 0.1257], ["C", 0.5, 0.3333, 0.1257], ["C", 0.6667, 0.6667, 0.1257], ["C", 0.8333, 0.0, 0.1257], ["C", 0.6667, 0.1667, 0.1257], ["C", 0.8333, 0.5, 0.1257], ["C", 0.0, 0.8333, 0.1257], ["C", 0.0, 0.3333, 0.1257], ["Si", 0.1667, 0.6667, 0.1676], ["Si", 0.3333, 0.0, 0.1676], ["Si", 0.1667, 0.1667, 0.1676], ["Si", 0.3333, 0.5, 0.1676], ["Si", 0.5, 0.8333, 0.1676], ["Si", 0.5, 0.3333, 0.1676], ["Si", 0.6667, 0.6667, 0.1676], ["Si", 0.8333, 0.0, 0.1676], ["Si", 0.6667, 0.1667, 0.1676], ["Si", 0.8333, 0.5, 0.1676], ["Si", 0.0, 0.8333, 0.1676], ["Si", 0.0, 0.3333, 0.1676], ["C", 1.0, 0.5, 0.1814], ["C", 0.1667, 0.8333, 0.1814], ["C", 0.0, 0.0, 0.1814], ["C", 0.1667, 0.3333, 0.1814], ["C", 0.3333, 0.6667, 0.1814], ["C", 0.3333, 0.1667, 0.1814], ["C", 0.5, 0.5, 0.1814], ["C", 0.6667, 0.8333, 0.1814], ["C", 0.5, 1.0, 0.1814], ["C", 0.6667, 0.3333, 0.1814], ["C", 0.8333, 0.6667, 0.1814], ["C", 0.8333, 0.1667, 0.1814], ["Si", 1.0, 0.5, 0.2234], ["Si", 0.1667, 0.8333, 0.2234], ["Si", 0.0, 0.0, 0.2234], ["Si", 0.1667, 0.3333, 0.2234], ["Si", 0.3333, 0.6667, 0.2234], ["Si", 0.3333, 0.1667, 0.2234], ["Si", 0.5, 0.5, 0.2234], ["Si", 0.6667, 0.8333, 0.2234], ["Si", 0.5, 1.0, 0.2234], ["Si", 0.6667, 0.3333, 0.2234], ["Si", 0.8333, 0.6667, 0.2234], ["Si", 0.8333, 0.1667, 0.2234], ["C", 0.1667, 0.6667, 0.2374], ["C", 0.3333, 0.0, 0.2374], ["C", 0.1667, 0.1667, 0.2374], ["C", 0.3333, 0.5, 0.2374], ["C", 0.5, 0.8333, 0.2374], ["C", 0.5, 0.3333, 0.2374], ["C", 0.6667, 0.6667, 0.2374], ["C", 0.8333, 0.0, 0.2374], ["C", 0.6667, 0.1667, 0.2374], ["C", 0.8333, 0.5, 0.2374], ["C", 0.0, 0.8333, 0.2374], ["C", 0.0, 0.3333, 0.2374], ["H", 0.1667, 0.6667, 0.2612], ["H", 0.3333, 0.0, 0.2612], ["H", 0.1667, 0.1667, 0.2612], ["H", 0.3333, 0.5, 0.2612], ["H", 0.5, 0.8333, 0.2612], ["H", 0.5, 0.3333, 0.2612], ["H", 0.6667, 0.6667, 0.2612], ["H", 0.8333, 0.0, 0.2612], ["H", 0.6667, 0.1667, 0.2612], ["H", 0.8333, 0.5, 0.2612], ["H", 0.0, 0.8333, 0.2612], ["H", 0.0, 0.3333, 0.2612], ["O", 0.9061, 0.9458, 0.8113], ["Lu", 0.8643, 0.3201, 0.6755], ["Lu", 0.3636, 0.292, 0.8391], ["Lu", 0.8173, 0.029, 0.7797], ["Lu", 0.028, 0.6362, 0.7348], ["O", 0.4969, 0.0098, 0.6427], ["O", 0.6671, 0.12, 0.9063], ["O", 0.8158, 0.4849, 0.9216], ["O", 0.4676, 0.7107, 0.808], ["O", 0.5017, 0.2122, 0.8128], ["O", 0.3659, 0.4055, 0.8018], ["Al", 0.6014, 0.0469, 0.7227], ["O", 0.0742, 0.803, 0.7041], ["O", 0.1197, 0.2517, 0.841], ["Lu", 0.7037, 0.803, 0.7228], ["Al", 0.7996, 0.1352, 0.8754], ["Al", 0.6127, 0.2213, 0.8421], ["O", 0.6935, 0.9704, 0.6958], ["O", 0.8084, 0.1455, 0.9663], ["Lu", 0.522, 0.845, 0.9272], ["O", 0.6255, 0.9275, 0.7506], ["O", 0.6713, 0.8588, 0.9658], ["O", 0.4804, 0.4952, 0.6437], ["O", 0.3036, 0.1394, 0.9649], ["O", 0.5671, 0.6258, 0.7611], ["Al", 0.8477, 0.0101, 0.6701], ["O", 0.9929, 0.2341, 0.7728], ["O", 0.3621, 0.6668, 0.9605], ["O", 0.6877, 0.1108, 0.845], ["O", 0.027, 0.7029, 0.8504], ["O", 0.336, 0.6539, 0.6444], ["Lu", 0.4055, 0.7242, 0.762], ["O", 0.9787, 0.1663, 0.6934], ["Al", 0.2181, 0.9601, 0.8062], ["O", 0.5002, 0.5235, 0.8492], ["O", 0.0016, 0.0079, 0.6453], ["O", 0.2344, 0.5084, 0.7595], ["O", 0.8771, 0.0256, 0.8647], ["Lu", 0.8556, 0.3015, 0.9312], ["O", 0.4965, 0.6641, 0.6905], ["Al", 0.9807, 0.641, 0.9422], ["O", 0.2002, 0.5308, 0.8496], ["Lu", 0.6704, 0.6356, 0.6678], ["Al", 0.578, 0.5935, 0.8832], ["Al", 0.531, 0.5821, 0.8033], ["O", 0.2669, 0.3967, 0.6968], ["O", 0.0512, 0.8073, 0.7955], ["O", 0.6009, 0.3727, 0.7655], ["Lu", 0.1495, 0.4084, 0.7993], ["O", 0.4317, 0.9473, 0.7021], ["O", 0.8319, 0.6484, 0.9628], ["Lu", 0.2761, 0.9666, 0.7297], ["Lu", 0.3674, 0.4925, 0.9332], ["O", 0.4838, 0.1948, 0.8693], ["O", 0.2801, 0.0748, 0.7757], ["Al", 0.3433, 0.5127, 0.6662], ["O", 0.9816, 0.0013, 0.9642], ["O", 0.6742, 0.213, 0.7026], ["O", 0.0625, 0.7024, 0.9082], ["O", 0.7471, 0.4035, 0.8436], ["Al", 0.0948, 0.6898, 0.8161], ["Lu", 0.0987, 0.3396, 0.7279], ["Al", 0.8309, 0.0063, 0.9468], ["Lu", 0.3899, 0.7281, 0.8501], ["O", 0.19, 0.3321, 0.9623], ["O", 0.9389, 0.3231, 0.8822], ["O", 0.6887, 0.5769, 0.7102], ["O", 0.0082, 0.5194, 0.7997], ["O", 0.555, 0.4745, 0.9124], ["O", 0.6605, 0.3298, 0.9637], ["Lu", 0.4948, 0.8443, 0.6696], ["Lu", 0.7775, 0.4694, 0.7981], ["O", 0.3275, 0.0374, 0.9147], ["O", 0.8624, 0.6827, 0.6442], ["O", 0.3365, 0.1767, 0.6432], ["O", 0.0421, 0.9596, 0.8977], ["O", 0.1936, 0.3565, 0.6431], ["O", 0.9892, 0.4856, 0.6451], ["Al", 0.4713, 0.1928, 0.7739], ["O", 0.998, 0.5021, 0.9626], ["O", 0.1803, 0.0383, 0.8386], ["O", 0.5245, 0.4965, 0.9653], ["O", 0.3127, 0.1408, 0.7024], ["Al", 0.8771, 0.7858, 0.787], ["O", 0.2359, 0.7691, 0.7535], ["Lu", 0.4883, 0.1606, 0.6739], ["O", 0.8444, 0.6215, 0.7607], ["Al", 0.6653, 0.4786, 0.9429], ["O", 0.8327, 0.1447, 0.6445], ["O", 0.466, 0.9786, 0.963], ["O", 0.7239, 0.6371, 0.8078], ["Al", 0.857, 0.8889, 0.8898], ["O", 0.2766, 0.8372, 0.824], ["Al", 0.3109, 0.9881, 0.9512], ["Lu", 0.8615, 0.5606, 0.8764], ["O", 0.8622, 0.8866, 0.7572], ["O", 0.9909, 0.4458, 0.7139], ["O", 0.9448, 0.1527, 0.9221], ["Al", 0.0046, 0.8232, 0.6686], ["O", 0.8582, 0.8522, 0.6866], ["O", 0.7688, 0.7043, 0.8802], ["O", 0.6814, 0.8432, 0.6442], ["O", 0.1528, 0.8235, 0.9636], ["Al", 0.1193, 0.369, 0.8705], ["Lu", 0.1764, 0.877, 0.8787], ["Al", 0.4876, 0.0759, 0.8944], ["O", 0.2245, 0.3447, 0.8989], ["Al", 0.0197, 0.0584, 0.8388], ["O", 0.5073, 0.0849, 0.7519], ["Al", 0.6558, 0.5333, 0.7466], ["Lu", 0.138, 0.1492, 0.9273], ["O", 0.1531, 0.8523, 0.6453], ["Lu", 0.1841, 0.1918, 0.674], ["O", 0.4113, 0.8869, 0.8862], ["O", 0.4668, 0.6644, 0.8978], ["O", 0.7365, 0.8967, 0.9148], ["O", 0.6691, 0.3307, 0.6462]]}, "definitions": "The barrier for holes is the channel's valence edge less the insulator's, and that for electrons is the insulator's conduction edge less the channel's. By our own rule, the glass's valence edge passes over one filled level for every 20 anions, which in oxides usually puts it 0.2 to 0.7 eV under the highest, and with nitrogen can put it further. Its conduction edge passes over up to as many empty levels that are spread over fewer than ten atoms.", "run_times": ["r²SCAN and HSE06 on the channel's crystal (8 atoms): 8 s on 16 vCPUs (Intel Xeon).", "melt, quench and vibrations of the glass with PET-MAD, 6 runs (110 atoms): 2,992 to 3,443 s each on 4 vCPUs (AMD EPYC).", "r²SCAN relaxation of the glass in the DFT code, 6 runs (110 atoms): 153 to 963 s each on 16 vCPUs (AMD EPYC, Intel Xeon).", "levels of the glass in the DFT code, once with HSE06 and twice with dielectric-dependent PBE0, 6 runs (110 atoms): 305 to 1,086 s each on 16 vCPUs (AMD EPYC, Intel Xeon).", "melt and quench of the insulator on the channel with PET-MAD, 10 runs (285 atoms): 688 to 1,460 s each on 16 vCPUs (AMD EPYC, Intel Xeon).", "r²SCAN relaxation of the stack in the DFT code, 10 runs (381 atoms): 177 to 743 s each on 16 vCPUs (AMD EPYC, Intel Xeon)."]}